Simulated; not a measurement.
{"formula": "Ba4Sn2O", "space_group": "P2_1/m", "property": "phonon spectrum", "method": {"name": "harmonic phonons by finite displacements in r²SCAN", "program": "Our DFT code for the forces and phonopy 4.13 for the interpolation, with our own scripts for the force constants and sums", "known_error": "In our tests of r²SCAN, 11 of 136 crystals with a measured structure had an imaginary mode, and in 7 crystals whose lowest mode was at 20i to 73i cm⁻¹, VASP's lay within 9 cm⁻¹ of it."}, "notes": ["The electrons are smeared by 0.15 eV, which weakens any anomaly that comes from the Fermi surface.", "The zone's boundary is listed only where a wave doubles the cell.", "The k-points can move a metal's low modes far: in our tests a denser mesh raised one by half in one metal, and made a large imaginary one real in another.", "A negative frequency is an imaginary one.", "Wavevectors q are in the reciprocal axes of the conventional cell.", "The values leave out spin–orbit coupling."], "caution": "Some of these results are doubtful; see the notes after them.", "structure": {"cell": {"a": 8.376, "b": 7.612, "c": 8.923, "beta": 104.19}, "sites": [["Ba", "2e", 0.076, 0.25, 0.377], ["Ba", "2e", 0.5858, 0.25, 0.4387], ["Ba", "4f", 0.2723, 0.0026, 0.0656], ["Sn", "2e", 0.3591, 0.25, 0.7425], ["Sn", "2e", 0.9981, 0.25, 0.7585], ["O", "2e", 0.3152, 0.25, 0.2511]], "relaxed_in": "r²SCAN", "starting_structure": "a calculated one from the Alexandria database"}, "values": {"has_imaginary_modes": null, "highest_frequency_cm-1": 333, "optical_frequencies_at_gamma_cm-1": [17, 31, 37, 44, 44, 51, 53, 53, 53, 58, 58, 60, 70, 71, 72, 73, 77, 84, 84, 85, 86, 88, 88, 94, 95, 97, 103, 108, 114, 125, 129, 144, 146, 282, 284, 284, 284, 321, 322], "frequencies_at_zone_boundary_cm-1": {"q = (1/2, 0, 0)": [-6, 16, 31, 34, 37, 39, 50, 51, 52, 54, 54, 56, 61, 62, 62, 69, 72, 73, 77, 79, 80, 81, 81, 82, 84, 90, 92, 94, 96, 101, 108, 112, 128, 130, 142, 143, 282, 283, 286, 287, 324, 326], "q = (1/2, 0, 1/2)": [-6, 22, 37, 37, 38, 39, 41, 46, 53, 54, 56, 57, 59, 59, 64, 67, 68, 69, 71, 77, 78, 80, 86, 89, 89, 89, 90, 94, 98, 103, 112, 114, 128, 128, 142, 144, 283, 287, 289, 289, 322, 324], "q = (0, 0, 1/2)": [18, 21, 31, 33, 35, 35, 42, 46, 46, 51, 52, 54, 56, 59, 59, 62, 64, 66, 76, 77, 77, 78, 84, 86, 91, 94, 95, 98, 100, 104, 112, 118, 127, 129, 145, 148, 281, 285, 288, 289, 326, 333], "q = (0, 1/2, 0)": [22, 22, 29, 29, 44, 44, 47, 47, 53, 53, 54, 54, 58, 58, 68, 68, 76, 76, 81, 81, 82, 82, 88, 88, 91, 91, 96, 96, 98, 98, 107, 107, 128, 128, 141, 141, 280, 280, 297, 297, 319, 319], "q = (0, 1/2, 1/2)": [28, 28, 36, 36, 41, 41, 43, 43, 51, 51, 54, 54, 61, 61, 64, 64, 68, 68, 81, 81, 86, 86, 89, 89, 90, 90, 96, 96, 100, 100, 107, 107, 128, 128, 142, 142, 284, 284, 296, 296, 330, 330], "q = (1/2, 1/2, 0)": [33, 33, 40, 40, 41, 41, 46, 46, 56, 56, 58, 58, 62, 62, 70, 70, 75, 75, 76, 76, 85, 85, 86, 86, 90, 90, 93, 93, 97, 97, 105, 105, 128, 128, 139, 139, 281, 281, 290, 290, 322, 322], "q = (1/2, 1/2, 1/2)": [34, 34, 44, 44, 44, 44, 48, 48, 49, 49, 53, 53, 61, 61, 64, 64, 72, 72, 79, 79, 85, 85, 89, 89, 90, 90, 95, 95, 99, 99, 106, 106, 128, 128, 138, 138, 285, 285, 292, 292, 321, 321]}, "dispersion_cm-1": {"(ζ, 0, 0)": {"ζ = 0": [0, 0, 0, 17, 31, 37, 44, 44, 51, 53, 53, 53, 58, 58, 60, 70, 71, 72, 73, 77, 84, 84, 85, 86, 88, 88, 94, 95, 97, 103, 108, 114, 125, 129, 144, 146, 282, 284, 284, 284, 321, 322], "ζ = 1/4*": [-7, 18, 20, 27, 31, 41, 47, 47, 51, 52, 53, 56, 58, 60, 61, 70, 72, 73, 73, 79, 81, 83, 85, 86, 86, 89, 93, 94, 97, 102, 107, 113, 127, 129, 143, 145, 282, 283, 286, 286, 322, 324], "ζ = 1/3": [-5, 18, 25, 28, 39, 41, 44, 48, 51, 53, 55, 57, 57, 61, 62, 69, 72, 73, 74, 80, 80, 82, 83, 84, 86, 89, 92, 94, 96, 101, 107, 112, 128, 129, 143, 144, 282, 283, 286, 286, 323, 326], "ζ = 1/2": [-6, 16, 31, 34, 37, 39, 50, 51, 52, 54, 54, 56, 61, 62, 62, 69, 72, 73, 77, 79, 80, 81, 81, 82, 84, 90, 92, 94, 96, 101, 108, 112, 128, 130, 142, 143, 282, 283, 286, 287, 324, 326]}, "(0, ζ, 0)": {"ζ = 0": [0, 0, 0, 17, 31, 37, 44, 44, 51, 53, 53, 53, 58, 58, 60, 70, 71, 72, 73, 77, 84, 84, 85, 86, 88, 88, 94, 95, 97, 103, 108, 114, 125, 129, 144, 146, 282, 284, 284, 284, 321, 322], "ζ = 1/4*": [9, 15, 25, 30, 34, 43, 45, 48, 50, 51, 52, 56, 57, 60, 62, 70, 73, 74, 78, 80, 80, 83, 86, 89, 90, 91, 93, 95, 96, 101, 107, 111, 126, 129, 142, 144, 281, 282, 291, 292, 320, 321], "ζ = 1/2": [22, 22, 29, 29, 44, 44, 47, 47, 53, 53, 54, 54, 58, 58, 68, 68, 76, 76, 81, 81, 82, 82, 88, 88, 91, 91, 96, 96, 98, 98, 107, 107, 128, 128, 141, 141, 280, 280, 297, 297, 319, 319]}, "(0, 0, ζ)": {"ζ = 0": [0, 0, 0, 17, 31, 37, 44, 44, 51, 53, 53, 53, 58, 58, 60, 70, 71, 72, 73, 77, 84, 84, 85, 86, 88, 88, 94, 95, 97, 103, 108, 114, 125, 129, 144, 146, 282, 284, 284, 284, 321, 322], "ζ = 1/4*": [12, 18, 19, 30, 32, 36, 44, 44, 47, 47, 52, 56, 57, 58, 62, 65, 68, 71, 74, 77, 80, 81, 84, 84, 88, 91, 96, 96, 99, 105, 108, 116, 126, 129, 145, 147, 282, 283, 287, 287, 323, 328], "ζ = 1/2": [18, 21, 31, 33, 35, 35, 42, 46, 46, 51, 52, 54, 56, 59, 59, 62, 64, 66, 76, 77, 77, 78, 84, 86, 91, 94, 95, 98, 100, 104, 112, 118, 127, 129, 145, 148, 281, 285, 288, 289, 326, 333]}}, "density_of_states": {"bin_width_cm-1": 20, "percent_of_modes": [2, 9, 21, 16, 22, 7, 6, 4, 0, 0, 0, 0, 0, 0, 10, 0, 5], "percent_imaginary": 0.1}, "mean_frequency_cm-1": null, "zero_point_energy_meV_per_atom": null, "vibrational_entropy_J_per_K_mol_atoms": null, "isochoric_heat_capacity_J_per_K_mol_atoms": null}, "ground_state": {"method": "r²SCAN", "program": "our DFT code", "energy_above_hull_meV_per_atom": 90, "magnetic_order": "none"}, "notes_on_the_results": {"notes": ["The force constants are from frozen waves at 8 distinct wavevectors, on a superlattice that is at least 15 Å across. The softest waves were calculated again with more k-points. One more wave was calculated, where the interpolation was imaginary. One further wave was calculated apart, and the interpolation doesn't use it.", "It isn't settled whether any mode is imaginary. The lowest calculated mode is 6i cm⁻¹ at q = (1/2, 0, 0). That mode's stiffness is within the calculation's noise of zero. It has 73% of its kinetic energy on Ba and 26% on Sn, and moves the atoms mostly along b. Ba moves furthest.", "The sums over the modes don't count as values, since they need every mode to be real, which is in doubt. With every imaginary mode, which is 0.1% of all, taken as a real one of the same size, the sums over the zone give a mean frequency of 107 cm⁻¹, a zero-point energy of 19.9 meV per atom, and at 298 K an entropy of 48.0 and a heat capacity of 24.1 J/(K·mol of atoms). The lowest gap in the spectrum runs from 118 to 125 cm⁻¹.", "It's calculated as a metal, without LO–TO splitting, so if the real crystal has a gap, the top of each band of modes may be too low.", "The dispersion's lines are in the reciprocal axes of the conventional cell, and run from Γ up to the wave that doubles the primitive cell. A point with * is interpolated, which is least sure for the lowest branches, and can make a real mode imaginary. A mode with * that lies below the lowest calculated one may be the interpolation's own error. Here the interpolation may well make the lowest modes too soft.", "The remaining notes are on the crystal's structure and ground state.", "The ground state's bands, in r²SCAN, touch or overlap only slightly, and that functional can close a real gap."]}, "run_times": {"this_property": ["Our DFT code, r²SCAN single point, 250 runs: from 13 s (14 atoms, 96 k-points) to 4.2 min (42 atoms, 32 k-points) on 16 vCPUs, summing to 4.8 h.", "phonopy, phonon spectrum and thermal properties from given force constants (14 atoms): 2 s on 4 vCPUs (AMD EPYC).", "phonopy, phonon density of states from given force constants (14 atoms): 2 s on 4 vCPUs (AMD EPYC).", "phonopy, phonon dispersion from given force constants (14 atoms): 1 s on 4 vCPUs (AMD EPYC).", "Together these used 77 vCPU-hours."]}}